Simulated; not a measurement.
{"formula": "Ir2S3", "space_group": "Pbcn", "property": "point defect", "of": {"defect": "F on S's site", "site": ["S", "4c", 0, 0.5452, 0.25]}, "method": {"name": "r²SCAN supercell at one k-point, searched from several starting structures in PBEsol, corrected for its size, and set against HSE06's band edges", "program": "VASP 6.6.1, with our DFT code for the band edges and the permittivity, and pydefect 0.10.1 for the correction", "known_error": "Twenty donors' levels were 0.15 eV from measured ones on average, but the seven deeper than 0.1 eV were 0.4 off and the worst 1.4; formation energies were 0.5 eV off for Schottky and Frenkel pairs, nearly all in halides, and a like calculation of neutral oxygen vacancies was 0.8 eV off."}, "notes": ["Charges from +1 to −1 were calculated, in a supercell of 80 atoms whose images lie 12.1 Å apart. There, at one mean-value k-point, away from Γ, VASP relaxed nine defect structures with PBEsol, and then, with r²SCAN, the best at each charge that the defect held. A relaxation stops, often at its first step in the second functional, once it is predicted to gain under 4 meV more in the first or 8 meV in the second, and that gain is counted. One that runs out of steps may have up to 50 meV left. The size correction (after Kumagai and Oba) uses a static permittivity of 16.7 to 18.4 by axis. Of two sites it is on the one that is lowest at a charge of +1, by 0.33 eV in PBEsol. Its other charges were started only there, and on another site its levels may differ.", "F₂ is taken as no richer than at 1000 K and 1 bar, and all else is at 0 K.", "Only the nearest neighbours are listed, so longer bonds may be left out."], "caution": "Some of these results are doubtful; see the notes after them.", "values": {"host_band_gap_eV": 1.78, "stable_charges": [1, 0, -1], "further_charges_may_be_stable": true, "transition_levels": [{"charges": "+1/0", "above_valence_band_eV": null, "below_conduction_band_eV": null}, {"charges": "0/-1", "above_valence_band_eV": null, "below_conduction_band_eV": null}], "formation_energy_with_fermi_level_at_valence_band_top_eV": {"+1": 0.15, "0": null, "-1": 3.02}, "formation_energy_with_fermi_level_in_mid_gap_eV": 1.04, "growth_for_these_energies": {"favours_the_defect": "most", "chemical_potentials_from_elements_at_0_K_eV": {"F": -2.09, "S": -0.84}, "in_equilibrium_with": ["elemental Ir", "solid SF₆ from the Materials Project"]}, "unpaired_electrons": {"+1": 0, "0": 1, "-1": 0}}, "structure": {"cell": {"a": 8.502, "b": 6.027, "c": 6.167}, "sites": [["Ir", "8d", 0.1078, 0.2493, 0.0297], ["S", "4c", 0, 0.5452, 0.25], ["S", "8d", 0.1502, 0.1093, 0.391]], "relaxed_in": "r²SCAN", "starting_structure": "a calculated one from the Materials Project"}, "ground_state": {"method": "r²SCAN", "program": "our DFT code", "energy_above_hull_meV_per_atom": 0, "magnetic_order": "none"}, "notes_on_the_results": {"notes": ["Aligned by the mean electrostatic potential, HSE06's valence-band top lies 0.42 eV below r²SCAN's, and its conduction-band bottom 0.32 eV above r²SCAN's, whose gap is 1.04 eV with the supercell's settings. These values leave out spin–orbit coupling, which narrows the ground state's gap by 0.04 eV. Unless it is said below, a deep level stays put while those edges move, so its depth changes by that edge's shift.", "At a charge of 0 and −1 the electron has a wide orbital made of the band's own states, so that electron's energy is counted from the conduction-band bottom, and moves with it from r²SCAN to HSE06. It isn't clear whether one of its orbitals shifts with a band edge from r²SCAN to HSE06, which leaves its donor level (between 0.49 and 0.81 eV below the conduction-band bottom) unsettled.", "At a charge of +1, it has 4 Ir at 2.22 to 2.65 Å, where S had 4 Ir at 2.31 to 2.42 Å. At a charge of 0, with one unpaired electron and 41% of the atoms' spin on two Ir, it has 4 Ir at 2.21 to 2.69 Å, where S had 4 Ir at 2.31 to 2.42 Å, and lies 0.3 Å off the site. At a charge of −1, it has 2 Ir at 2.19 Å, where S had 4 Ir at 2.31 to 2.42 Å (of which 2 Ir are now 2.75 Å away), and lies 0.3 Å off the site.", "At a charge of 0 the defect can capture a hole from the valence-band top, which frees 1.29 eV. Its luminescence isn't settled, since its level (+1/0) turns on whether one of its orbitals moves with a band edge, which is in doubt, so these numbers are only for information. The atoms then move, by 0.6 amu^½ Å in mass-weighted distance, and give 0.03 eV to phonons, so the emission peaks at 1.25 eV. They relax too little within the cell for the phonons' energy to be told from noise, but by a classical estimate the band is 0.10 eV wide at half its height at 300 K. As it came, that energy is 34 meV, for a Huang–Rhys factor of 1.0, which is only for information. The two states' parabolas cross 11.9 eV up, which is the classical barrier to capture without light. Any error in HSE06's gap passes into these energies.", "This method has missed carriers that trap themselves on low-spin Co in its oxides, so it may miss one on Ir here, and a level near a band edge may in truth be deeper. At a charge of −1 the extra electrons spread widely from each of the search's usual starting structures that settled in PBEsol, whose conduction band lies too low. A DX centre isn't ruled out.", "These numbers aren't settled, and are only for information. With the Fermi level at the valence-band top, the formation energy came out at 1.44 eV at a charge of 0. Counted from the valence-band top, the runs put the level (+1/0) at 1.29 eV and the level (0/−1) at 1.58 eV.", "Another form of this crystal is 1 meV per atom lower, so this one may be unstable to a distortion that this supercell can't hold.", "The remaining notes are on the crystal's structure and ground state.", "At its size, the gap in r²SCAN is typically 20 to 40% too narrow, by our tests, and can be under half the real one."]}, "run_times": {"this_property": ["Our DFT code, r²SCAN single point (20 atoms, 36 k-points): 16 s on 4 vCPUs (AMD EPYC).", "Our DFT code, HSE06 single point with band energies (20 atoms, 64 k-points, bands at 3 k-points): 4.0 min on 16 vCPUs (AMD EPYC).", "Our DFT code, r²SCAN single point with band energies (20 atoms, 64 k-points, bands at 4 k-points): 18 s on 4 vCPUs (AMD EPYC).", "Our DFT code, r²SCAN DFPT Γ-point phonons, permittivity and Born charges with their ground state (20 atoms, 72 k-points, further k-points of its own for the field's response): 2.4 min on 16 vCPUs (AMD EPYC).", "pydefect, finite-size charge corrections, 11 runs: 2 to 4 s each on 4 vCPUs, summing to 27 s.", "Its runs, timed or not, include those on the perfect crystal, and any on an element, but not those behind its hull of competing phases."]}}